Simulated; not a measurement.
{"property": "core-level binding energies and their shifts (XPS)", "surface": "bare TiN(100)", "species": "What this step leaves on the surface.", "step": "Dissociative adsorption, on bare TiN(100): Zr(NMe₂)₄ dissociates at its bond to NMe₂", "equation": "Zr(NMe₂)₄ → Zr(NMe₂)₃* + NMe₂*", "notation": "A star marks what is bound to the surface. NMe₂ is dimethylamido.", "molecules": ["Zr(NMe₂)₄, tetrakis(dimethylamido)zirconium (TDMAZ)"], "structure_from": "r²SCAN+rVV10 in our DFT code relaxed it, after a search with a learned potential. In that functional the step's energy is -2.71 eV, where a negative one is downhill. That doesn't show that the step occurs, and the product may have lower forms.", "series": ["Core levels after a step on several surfaces: Zr(NMe₂)₄ dissociates at its bond to NMe₂, changing the surface", "Core levels after a step on bare TiN(100): M(NMe₂)₄ dissociates at its bond to NMe₂, changing the central atom M", "Core levels after a step on bare TiN(100): ZrL₄ dissociates at its bond to L, changing the ligand L", "Core levels after a step on bare TiN(100): a precursor of Zr dissociates at its bond to NMe₂, changing the rest of the precursor"], "slab": "The slab was cut from the bulk crystal, with 4 atomic layers. The lowest 2 are held at the bulk's places. Here its cell has 52 Ti, 56 N, Zr, 8 C and 24 H in all, on 1.16 nm², which makes 0.86 of the added species per nm².", "definition": "A binding energy is the energy that takes one electron out of that atom's core shell, with the other electrons relaxed and the nuclei held, as in the main line of an X-ray photoelectron spectrum (XPS). It counts from the Fermi level. For a shift from a gas, the clean face's work function is added. A shift is this line less the other, so that a positive one is a higher binding energy. Its initial-state part is the change in the depth of the shell's Kohn–Sham level without a hole, and its final-state part is the rest, which is negative where the hole is better screened. Satellites, multiplets and vibrations are left out.", "method": "Plane-wave PAW DFT in VASP 6.6.1, in r²SCAN, RPBE and PBEsol, all on that one structure, with a cutoff of 450 eV, real-space projectors, Gaussian smearing of 0.15 eV, a Γ-centred 3×3 mesh, and the Coulomb kernel cut off across the vacuum. The PAW files are Ti_sv, N_GW, Zr_sv, C and H. Each energy is the difference of two self-consistent total energies, with and without the hole (ΔSCF). The hole is spherical and has no spin, and the rest of the core is frozen. The runs have no spin. The electron goes to the Fermi level. Our own classical correction, for a charge and its mirror image with the calculated dipole, takes out the repulsion of the hole's periodic images. Charges are Bader's, from critic2, and count the hole's own. They're only a rough guide to a shift, since a hole makes its atom's basin swell, and the border between two atoms of one element moves easily. So a species' gain of Bader electrons overstates what the hole draws from the slab, most of all where its atom is bonded to the surface. A bond here is a distance within about 0.4 Å of the sum of two covalent radii.", "scale": "The calculation gives only differences, so each functional is made to match one measured line of each element, which no shift depends on: Zr 3d5/2 at 178.8 eV from the Fermi level in zirconium (as given by the X-Ray Data Booklet); N 1s at 405.52 eV in NH3 gas (as given by Jana and Herbert, 2023); C 1s at 290.84 eV in CH4 gas (as given by Wang and Chong, 2025); Ti 2p3/2 at 453.8 eV from the Fermi level in titanium (as given by the X-Ray Data Booklet).", "known_errors": "Our lab check was on faces of metals, clean and with atoms or small molecules. r²SCAN missed 19 measured shifts of the substrate's own top atoms by 0.07 eV on average, or 20% of their mean size (RPBE by 0.06 eV and PBEsol by 0.06 eV), and by 0.1 at most, and had the right sign in 15 of the 15 of 0.2 eV or more. It missed 34 binding energies by 0.20 eV on average, or 0.05% (RPBE by 0.26 eV and PBEsol by 0.27 eV), and by 0.7 at most. In a change of those from one species or surface to another it missed by 0.29 eV, or 23% of the changes' mean size. That met our own marks. It had no case like this one, with such a species on this sort of substrate, so these values' errors may be larger. A transition metal's own line in a compound is less sure: r²SCAN missed 6 measured shifts of Ti, Cr, Fe and Co between gases by 0.45 eV on average, or 18% (HSE06 by 0.30 eV). The scale of Zr and Ti is set in a metallic crystal, and carries over to other materials less well. On such scales r²SCAN's binding energies of gases were off from measurements by -0.1 to +0.1 eV for Sn, -1.2 to -0.3 eV for Ti, -1.1 to -0.3 eV for Cr, +0.3 to +0.4 eV for Fe and +0.2 to +0.9 eV for Co (at most 0.3%), and no other element was tested. A distance between such a line and another element's has that error too, and shifts between like compounds should be surer. On the molecules by which we chose the PAW files, r²SCAN's shifts differed on average from those of all-electron PySCF, whose whole core relaxes, by 0.05 eV for Zr (2%; 4 molecules; 0.05 eV in the final-state part alone), 0.04 eV for N (1%; 8 molecules; 0.02 eV in the final-state part alone), 0.05 eV for C (1%; 10 molecules; 0.03 eV in the final-state part alone) and 0.09 eV for Ti (3%; 3 molecules; 0.10 eV in the final-state part alone). In tests on Al, Cu or Ru, a line moved by 0.02 eV on average and 0.07 at most with the holes twice as far apart, at the same coverage (6 holes, in PBEsol); by 0.01 eV on average and 0.02 at most with a finer k-mesh (6 holes, in PBEsol); by 0.04 eV on average and 0.14 at most with a cutoff of 600 eV and exact projectors (6 holes, in r²SCAN). At the top of a tall species the holes' distance moved one by 0.11 eV. No thicker slab of a metal was tested. No shift of a surface species from a free molecule was checked against measurements, and such a one also has the error of the face's vacuum level. The lines are for this coverage, and include the field of the species in the other cells. In three PBEsol tests outside metals, a quarter of the coverage moved a line by 0.14 to 0.37 eV, or 14 to 27% of the species' change to the vacuum level. A line also depends on its structure: bonds 0.02 Å shorter moved one molecule's Hf 4f by 0.22 eV.", "doubts_on_the_structure": ["The program warned of the electronic state or energy of the lowest product (density in vacuum)."], "substrate": {"about": "Its own lines are of a hole in a supercell of 128 atoms of the bulk crystal, at the slab's calculated lattice. The scales' crystals have lattices of their own, so even a pure metal's line can differ a little from the one that sets its scale.", "binding_energy_eV": {"Ti 2p3/2": {"r²SCAN": 454.73, "RPBE": 454.75, "PBEsol": 454.76}, "N 1s": {"r²SCAN": 397.22, "RPBE": 397.22, "PBEsol": 397.43}}, "clean_face's_work_function_eV": {"r²SCAN": 2.71, "RPBE": 2.63, "PBEsol": 2.91}, "work_function_with_the_species_in_r²SCAN_eV": 2.28}, "lines": [{"line": "Zr 3d5/2", "atom": "Zr1", "which_is": "Zr in C6H18N3Zr, bonded to 3 N, and to N of the surface", "atoms_like_it_with_itself": 1, "bond_lengths_ang": {"N": [2.05, 2.16, 2.17], "surface N": [2.12]}, "height_over_the_clean_face's_outermost_heavy_atom_ang": 2.2, "binding_energy_eV": {"r²SCAN": 180.06, "RPBE": 179.95, "PBEsol": 179.88}, "shifts": [{"from": "free Zr(NMe2)4's Zr bonded to 4 N", "eV": {"r²SCAN": -2.46, "RPBE": -2.45, "PBEsol": -2.14}, "initial-state_part_in_r²SCAN_eV": 0.54, "final-state_part_in_r²SCAN_eV": -3.0}], "in_r²SCAN": {"bader_charge_without_and_with_the_hole_e": [2.08, 1.73], "species'_gain_of_bader_electrons_with_the_hole": 1.19, "correction_for_the_hole's_images_already_included_eV": 0.0}}, {"line": "N 1s", "atom": "N2", "which_is": "N in C2H6N, bonded to 2 C, and to Ti of the surface", "atoms_like_it_with_itself": 1, "bond_lengths_ang": {"C": [1.44, 1.44], "surface Ti": [1.99]}, "height_over_the_clean_face's_outermost_heavy_atom_ang": 2.1, "doubt": "With a hole in every cell the work function is under 2 eV, so the species probably draws too many electrons. In one such test, putting the holes twice as far apart cut those by 30%, and the line by 0.11 eV.", "binding_energy_eV": {"r²SCAN": 398.0, "RPBE": 397.94, "PBEsol": 398.06}, "shifts": [{"from": "the substrate's own line", "eV": {"r²SCAN": 0.78, "RPBE": 0.72, "PBEsol": 0.62}, "initial-state_part_in_r²SCAN_eV": -0.27, "final-state_part_in_r²SCAN_eV": 1.05}, {"from": "free Zr(NMe2)4's N bonded to 2 C and Zr", "eV": {"r²SCAN": -2.14, "RPBE": -2.22, "PBEsol": -2.05}, "initial-state_part_in_r²SCAN_eV": -0.15, "final-state_part_in_r²SCAN_eV": -1.99}], "in_r²SCAN": {"bader_charge_without_and_with_the_hole_e": [-1.24, -1.19], "species'_gain_of_bader_electrons_with_the_hole": 0.58, "correction_for_the_hole's_images_already_included_eV": -0.02}}, {"line": "C 1s", "atom": "C3", "which_is": "C in C6H18N3Zr, bonded to 3 H and N", "atoms_like_it_with_itself": 6, "bond_lengths_ang": {"H": [1.09, 1.1, 1.1], "N": [1.46]}, "height_over_the_clean_face's_outermost_heavy_atom_ang": 2.8, "doubt": "With a hole in every cell the work function is under 2 eV, so the species probably draws too many electrons. In one such test, putting the holes twice as far apart cut those by 30%, and the line by 0.11 eV.", "binding_energy_eV": {"r²SCAN": 286.61, "RPBE": 286.48, "PBEsol": 286.4}, "shifts": [{"from": "free Zr(NMe2)4's C bonded to 3 H and N (the mean of 8 such atoms, at 290.89 eV in r²SCAN, which lie from 290.81 to 290.98)", "eV": {"r²SCAN": -1.57, "RPBE": -1.71, "PBEsol": -1.56}, "initial-state_part_in_r²SCAN_eV": 0.47, "final-state_part_in_r²SCAN_eV": -2.04}], "in_r²SCAN": {"bader_charge_without_and_with_the_hole_e": [0.33, -0.81], "species'_gain_of_bader_electrons_with_the_hole": 0.67, "range_of_the_like_atoms'_initial-state_shifts_from_this_one_eV": [-0.25, 0.42], "correction_for_the_hole's_images_already_included_eV": -0.01}}, {"line": "N 1s", "atom": "N4", "which_is": "N in C6H18N3Zr, bonded to 2 C and Zr, and to Ti of the surface", "atoms_like_it_with_itself": 2, "bond_lengths_ang": {"C": [1.46, 1.46], "Zr": [2.16], "surface Ti": [2.32]}, "height_over_the_clean_face's_outermost_heavy_atom_ang": 2.3, "doubt": "With a hole in every cell the work function is under 2 eV, so the species probably draws too many electrons. In one such test, putting the holes twice as far apart cut those by 30%, and the line by 0.11 eV.", "binding_energy_eV": {"r²SCAN": 399.14, "RPBE": 399.07, "PBEsol": 399.17}, "shifts": [{"from": "the substrate's own line", "eV": {"r²SCAN": 1.92, "RPBE": 1.85, "PBEsol": 1.74}, "initial-state_part_in_r²SCAN_eV": 0.81, "final-state_part_in_r²SCAN_eV": 1.11}, {"from": "free Zr(NMe2)4's N bonded to 2 C and Zr", "eV": {"r²SCAN": -1.0, "RPBE": -1.1, "PBEsol": -0.94}, "initial-state_part_in_r²SCAN_eV": 0.93, "final-state_part_in_r²SCAN_eV": -1.93}], "in_r²SCAN": {"bader_charge_without_and_with_the_hole_e": [-1.33, -1.23], "species'_gain_of_bader_electrons_with_the_hole": 0.67, "correction_for_the_hole's_images_already_included_eV": -0.01}}, {"line": "N 1s", "atom": "N5", "which_is": "N in C6H18N3Zr, bonded to 2 C and Zr", "atoms_like_it_with_itself": 1, "bond_lengths_ang": {"C": [1.44, 1.45], "Zr": [2.05]}, "height_over_the_clean_face's_outermost_heavy_atom_ang": 3.5, "doubt": "With a hole in every cell the work function is under 2 eV, so the species probably draws too many electrons. In one such test, putting the holes twice as far apart cut those by 30%, and the line by 0.11 eV.", "binding_energy_eV": {"r²SCAN": 398.99, "RPBE": 398.92, "PBEsol": 399.0}, "shifts": [{"from": "the substrate's own line", "eV": {"r²SCAN": 1.77, "RPBE": 1.7, "PBEsol": 1.57}, "initial-state_part_in_r²SCAN_eV": 0.49, "final-state_part_in_r²SCAN_eV": 1.28}, {"from": "free Zr(NMe2)4's N bonded to 2 C and Zr", "eV": {"r²SCAN": -1.14, "RPBE": -1.24, "PBEsol": -1.1}, "initial-state_part_in_r²SCAN_eV": 0.61, "final-state_part_in_r²SCAN_eV": -1.75}], "in_r²SCAN": {"bader_charge_without_and_with_the_hole_e": [-1.31, -1.21], "species'_gain_of_bader_electrons_with_the_hole": 0.76, "correction_for_the_hole's_images_already_included_eV": -0.05}}, {"line": "C 1s", "atom": "C6", "which_is": "C in C2H6N, bonded to 3 H and N", "atoms_like_it_with_itself": 2, "bond_lengths_ang": {"H": [1.09, 1.1, 1.11], "N": [1.44]}, "height_over_the_clean_face's_outermost_heavy_atom_ang": 3.0, "doubt": "With a hole in every cell the work function is under 2 eV, so the species probably draws too many electrons. In one such test, putting the holes twice as far apart cut those by 30%, and the line by 0.11 eV.", "binding_energy_eV": {"r²SCAN": 286.17, "RPBE": 286.07, "PBEsol": 285.99}, "shifts": [{"from": "free Zr(NMe2)4's C bonded to 3 H and N (the mean of 8 such atoms, at 290.89 eV in r²SCAN, which lie from 290.81 to 290.98)", "eV": {"r²SCAN": -2.01, "RPBE": -2.12, "PBEsol": -1.97}, "initial-state_part_in_r²SCAN_eV": -0.08, "final-state_part_in_r²SCAN_eV": -1.93}], "in_r²SCAN": {"bader_charge_without_and_with_the_hole_e": [0.39, -0.75], "species'_gain_of_bader_electrons_with_the_hole": 0.6, "range_of_the_like_atoms'_initial-state_shifts_from_this_one_eV": [0.0, 0.08], "correction_for_the_hole's_images_already_included_eV": -0.03}}, {"line": "Ti 2p3/2", "atom": "Ti7", "which_is": "surface Ti bonded to 5 N, and to N of the species", "atoms_like_it_with_itself": 2, "bond_lengths_ang": {"N": [2.05, 2.1, 2.12, 2.13, 2.2], "species N": [2.32]}, "height_over_the_clean_face's_outermost_heavy_atom_ang": 0.0, "binding_energy_eV": {"r²SCAN": 454.72, "RPBE": 454.72, "PBEsol": 454.72}, "shifts": [{"from": "the substrate's own line", "eV": {"r²SCAN": -0.01, "RPBE": -0.03, "PBEsol": -0.04}, "initial-state_part_in_r²SCAN_eV": 0.0, "final-state_part_in_r²SCAN_eV": -0.01}], "in_r²SCAN": {"bader_charge_without_and_with_the_hole_e": [1.8, 1.43], "range_of_the_like_atoms'_initial-state_shifts_from_this_one_eV": [0.0, 0.06], "correction_for_the_hole's_images_already_included_eV": 0.0}}, {"line": "Ti 2p3/2", "atom": "Ti8", "which_is": "surface Ti bonded to 5 N, and to N of the species", "atoms_like_it_with_itself": 1, "bond_lengths_ang": {"N": [2.12, 2.13, 2.13, 2.14, 2.3], "species N": [1.99]}, "height_over_the_clean_face's_outermost_heavy_atom_ang": 0.2, "binding_energy_eV": {"r²SCAN": 455.24, "RPBE": 455.19, "PBEsol": 455.16}, "shifts": [{"from": "the substrate's own line", "eV": {"r²SCAN": 0.51, "RPBE": 0.43, "PBEsol": 0.4}, "initial-state_part_in_r²SCAN_eV": 0.5, "final-state_part_in_r²SCAN_eV": 0.01}], "in_r²SCAN": {"bader_charge_without_and_with_the_hole_e": [1.96, 1.59], "correction_for_the_hole's_images_already_included_eV": 0.0}}, {"line": "N 1s", "atom": "N9", "which_is": "surface N bonded to 5 Ti, and to Zr of the species", "atoms_like_it_with_itself": 1, "bond_lengths_ang": {"Ti": [2.1, 2.19, 2.2, 2.21, 2.22], "species Zr": [2.12]}, "height_over_the_clean_face's_outermost_heavy_atom_ang": 0.1, "binding_energy_eV": {"r²SCAN": 397.46, "RPBE": 397.45, "PBEsol": 397.64}, "shifts": [{"from": "the substrate's own line", "eV": {"r²SCAN": 0.24, "RPBE": 0.23, "PBEsol": 0.2}, "initial-state_part_in_r²SCAN_eV": 0.23, "final-state_part_in_r²SCAN_eV": 0.01}], "in_r²SCAN": {"bader_charge_without_and_with_the_hole_e": [-1.92, -1.59], "correction_for_the_hole's_images_already_included_eV": 0.0}}], "agreement_of_the_functionals": {"shifts_whose_sign_they_agree_on": 11, "shifts_whose_sign_they_disagree_on": 0, "other_shifts_within_0.1_eV_of_zero_in_one_or_more": 1, "their_mean_span": "0.15 eV, or 12% of the shifts' mean size"}, "clean_face's_top_atoms'_binding_energies_in_r²SCAN_eV": ["N bonded to 5 Ti, 0.0 Å deep: 396.83", "Ti bonded to 5 N, 0.2 Å deep: 454.80", "N bonded to 6 Ti, 2.2 Å deep: 397.44", "Ti bonded to 6 N, 2.2 Å deep: 454.55"], "structure": {"about": "In Å, with z along the outward normal. The atoms with lines are numbered, and the rest of the species and the slab's nearest atoms follow.", "cell_ang": [[10.77, 0.0, 0.0], [0.0, 10.77, 0.0], [0.0, 0.0, 22.0]], "atoms": ["Zr1 0.00 0.00 0.00", "N2 -2.70 4.18 -0.05", "C3 -2.82 -1.41 0.57", "N4 -2.15 -0.21 0.07", "N5 0.84 1.34 1.31", "C6 -1.54 4.17 0.80", "Ti7 -1.95 -0.19 -2.24", "Ti8 -2.68 3.99 -2.03", "N9 0.21 0.23 -2.09", "C -3.80 4.81 0.63", "H -0.69 3.69 0.31", "H -1.22 5.20 1.08", "H -1.73 3.64 1.75", "H -4.74 4.66 0.08", "H -3.65 5.90 0.75", "H -3.96 4.40 1.64", "C 0.34 0.91 2.60", "C 1.70 2.50 1.41", "H -0.28 1.67 3.08", "H -0.31 0.01 2.49", "H 1.15 0.62 3.29", "H 2.02 2.81 0.42", "H 2.59 2.29 2.02", "H 1.18 3.34 1.89", "C -2.86 0.94 0.62", "H -2.42 1.88 0.29", "H -2.89 0.91 1.72", "H -3.91 0.94 0.28", "H -2.39 -2.31 0.13", "H -2.74 -1.50 1.67", "H -3.89 -1.38 0.32", "C 0.19 -3.17 0.64", "N 0.86 -1.99 0.09", "C 2.20 -1.93 0.68", "H -0.79 -3.32 0.18", "H 0.79 -4.07 0.45", "H 0.04 -3.09 1.73", "H 2.73 -1.03 0.36", "H 2.15 -1.96 1.77", "H 2.81 -2.79 0.35", "N -3.96 -0.59 -2.24", "Ti 0.21 0.22 -4.20", "N -1.84 -0.17 -4.34", "N -2.26 1.91 -2.24", "N -4.75 3.56 -2.22", "N -3.09 6.07 -2.26", "N -1.43 -2.26 -2.19", "N -0.59 4.39 -2.22", "Ti 0.70 -1.91 -2.23", "Ti -0.19 2.39 -2.33", "Ti 2.37 0.68 -2.33", "N -2.67 3.97 -4.32", "N 1.89 2.74 -2.20", "N 2.74 -1.42 -2.24", "Ti -5.15 5.63 -2.36", "N 1.08 -3.93 -2.23", "Ti -4.35 1.51 -2.36", "Ti -1.02 6.44 -2.37", "Ti -3.52 -2.66 -2.37", "Ti 3.16 -3.50 -2.37", "Ti -3.88 -0.57 -4.36", "Ti -1.41 -2.23 -4.34", "Ti -2.25 1.91 -4.35", "N 0.64 -1.83 -4.34"]}, "run_times": ["the ground state of a slab in VASP, in PBEsol and then RPBE and then r²SCAN (141 atoms): 4,879 s on 16 vCPUs (AMD EPYC).", "a core hole of a slab in VASP, in PBEsol and then RPBE and then r²SCAN, 9 runs (141 atoms): 2,825 to 6,804 s each on 16 vCPUs (AMD EPYC, Intel Xeon)."]}